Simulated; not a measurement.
{"formula": "Y5Si2Sb2", "space_group": "Cmce", "property": "plasma frequency and Fermi velocity", "method": {"name": "r²SCAN+rVV10", "program": "The DFT code and BoltzTraP2 26.3.1", "known_error": "In our tests on 28 metals, its plasma frequencies missed the measured ones by 13% in the median and were mostly too high, most of all in the magnets Fe and FeSn, at 1.7 and 2.6 times the measured."}, "notes": ["BoltzTraP2 interpolated the bands from 620 irreducible k-points. The sums over the Fermi surface are at 300 K, without spin–orbit coupling. The plasma frequency is Drude's, unscreened. All electrons are taken to have one mean free path λ, which isn't calculated. Correlations that make electrons heavier are left out."], "structure": {"cell": {"a": 15.071, "b": 7.841, "c": 7.862}, "sites": [["Y", "4a", 0, 0, 0], ["Y", "16g", 0.1265, 0.1662, 0.3344], ["Si", "8f", 0, 0.1325, 0.6314], ["Sb", "8d", 0.2053, 0, 0]], "relaxed_in": "r²SCAN+rVV10", "starting_structure": "a calculated one from the Materials Project"}, "values": {"plasma_frequency_eV": 1.96, "rms_fermi_velocity_1e5_m_per_s": 2.32, "resistivity_times_mean_free_path_1e-16_ohm_m2": 32.8, "lowest_plasma_frequency_eV": 1.5, "highest_plasma_frequency_eV": 2.19, "resistivity_times_mean_free_path_along_best_axis_1e-16_ohm_m2": 28.5, "resistivity_times_mean_free_path_along_worst_axis_1e-16_ohm_m2": 46.5}, "ground_state": {"method": "r²SCAN+rVV10", "program": "dft", "energy_above_hull_meV_per_atom": 0, "magnetic_order": "none"}, "notes_on_the_results": {"notes": ["The plasma frequency is 2.19 eV along b, 2.12 along c and 1.50 along a, with a root mean square of 1.96. On their own k-mesh, these sums have 0.70 states per eV and atom at the Fermi level.", "The resistivity times λ is 28.5 × 10⁻¹⁶ Ω m² along b, 28.6 along c and 46.5 along a, with a harmonic mean of 32.8."]}, "run_times": {"this_property": ["r²SCAN+rVV10 single point with band energies, 7 runs (18 atoms, 90 k-points): from 14 s (bands at 39 k-points) to 69 s (bands at 320 k-points) on 16 vCPUs (AMD EPYC), summing to 5.6 min.", "BoltzTraP2, band interpolation and Boltzmann transport, 4 runs (18 atoms, 8 bands): from 2 s (39 irreducible k-points) to 4 s (620 irreducible k-points) on 4 vCPUs (AMD EPYC), summing to 11 s.", "Together these used 91 vCPU-minutes."]}}